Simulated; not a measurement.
{"step": "H2O* → OH* + H*", "covered_by": "CH2CHCHCH2*, 2 in the cell, or 2.0 a nm²", "face": "Ru(0001)", "about": "Part of a network of reactions for the thermal atomic layer deposition of Ru on itself. The slab was cut from the crystal at rev-vdW-DF2's lattice (a = 2.711, c = 4.276 Å), and is 6.4 Å thick, with its lowest 50% of atoms held. In rev-vdW-DF2's tests of this slab with Cl, CO and an adatom, a finer k-mesh than the energies' moved an energy of adsorption by up to 0.01 eV (0.5%), a wider cell (where the site was the same) by 0.01 eV (0.6%), and more held layers by 0.07 eV (3.3%), where the percentages are of those energies' mean size.", "method": "Plane-wave PAW DFT in our DFT code. rev-vdW-DF2 made the structures and vibrations, from starts that learned potentials proposed, and r²SCAN+rVV10, optB88-vdW and RPBE are single points on those structures. optB88-vdW is close kin to rev-vdW-DF2, so their agreement shows little. RPBE has no dispersion, so it binds large fragments too weakly, to the slab and to each other. A star marks what is adsorbed. Energies are electronic, with no zero-point energy unless they say so. PET-MAD ran with D3 dispersion. The slab is Ru64, with its lowest 32 atoms held, in a cell of 1.02 nm² by 22.5 Å, with a dipole correction. Its k-mesh is 2×2 shifted for structures and 3×3 shifted for energies, which are extrapolated from a Gaussian smearing of 0.2 eV. Each energy had a search for lower electronic states. rev-vdW-DF2's also tested for a magnet, and the other methods have spin only where it found one. In a bond or a structure the slab's atoms are marked (s) and the layer's (l), and z is from the slab's highest atom under the layer alone. Atoms count as bonded within 1.22 times the sum of their covalent radii plus 0.1 Å, and hollows of different stacking aren't told apart. Wavenumbers are with the slab held still, so by the reduced mass the stretch of a bond to one of its atoms is too low, by up to about half where that atom is much the lighter. The layer is held still too, so the stretch of a heavy atom's bond to one of its light atoms can be several times too low. The layer's copies are spectators, and whatever the equation names is added to them. Every structure has that same count, which stay whole on the slab but are arranged anew, and its energy is taken against the layer alone, as its own search arranged it, which needn't be the lowest way. What is added can squeeze the spectators into the rest of a small cell, which can cost more than on a wide face at this coverage. Only a metal atom that is added, bare or in a complex, may bond to spectators, and not if one of its ligands is their like. Any other bond to one counts as another species, and so as another step. Whether such a layer would form, or last at a process's temperature, isn't tested here. Each reactant and product is at its lowest found, in a cell of its own with the whole layer.", "the_layer_alone_in_rev-vdW-DF2": {"copies_by_their_bonds": {"C to 1 Ru (×2); C to 2 Ru; C to 3 Ru": 2}}, "search": "The learned potential PET-MAD began 18 scans and 40 guesses with the bonds half made, tried tops in 64 further arrangements of the spectators, and refined the lowest. DFT tried 3 of its lowest paths, and a lower one may exist. Moves between sites, of the spectators too, are taken to be faster than the step.", "known_errors": ["Against 15 barriers of small molecules on Ru, Rh, Ir and NiAl, derived from measurements (three are those of functionals that match molecular beams, one of them RPBE), the mean absolute error was 0.41 eV (46% of the mean size) in rev-vdW-DF2, 0.50 (55%) in r²SCAN+rVV10, 0.35 (39%) in optB88-vdW and 0.16 (18%) in RPBE. On average rev-vdW-DF2 put the 7 from the gas 0.56 eV (77%) too low, the 5 splittings on the surface 0.29 eV (31%) too low and the 3 recombinations 0.28 eV (22%) too high. In rev-vdW-DF2, 29 differences between them of over 0.2 eV (0.87 on average) were 58% off, and 86% had the right sign. So rev-vdW-DF2 missed our pass mark (0.2 eV and 25%, with differences under 50% off and 85% right in sign). RPBE met it. Trends between faces are barely tested. No measured case had a halogen, a precursor or a large ligand, or was on Mo or a silicide.", "That check is of clean faces. Among spectators only two values were checked, water's binding among O on Ru and CO's barrier to burning among O on Rh (with 0.44 of a layer, against the measured 0.5), and the mean absolute error was 0.18 eV (20% of the mean size) in rev-vdW-DF2, 0.33 (37%) in r²SCAN+rVV10, 0.18 (21%) in optB88-vdW and 0.27 (30%) in RPBE. These are too few for a pass.", "A lower arrangement may exist. A fragment that is no step's reactant has seldom had such a start.", "Of 161 random states and tops on covered faces, a search twice as long from another seed found one lower by over 0.1 eV for 29 (18%), by 1.12 eV at most, and only a higher one for 25. It found one for 1 of the 2 that had none.", "In 14 random cases with no spin in the narrower cells, VASP's r²SCAN+rVV10 gave the saddles' heights over their two ends within 0.008 eV of this program's on average (1.0% of their mean size), and 0.04 eV at worst."], "outcome": "The top is a saddle that was converged on DFT's forces, with a negative curvature along its mode. DFT relaxations from its two sides gave the structures before and after it. Those could stop at 0.05 eV/Å, so either may be a shelf and no true minimum.", "top_above_the_reactants_eV": {"covered": {"rev-vdW-DF2": 0.61, "r²SCAN+rVV10": 0.63, "optB88-vdW": 0.65, "RPBE": 0.74, "range": "0.13 eV, 20% of their mean size (0.04 eV without RPBE)"}, "clean": {"rev-vdW-DF2": 0.81, "r²SCAN+rVV10": 0.87, "optB88-vdW": 0.84, "RPBE": 0.89}}, "top_above_the_free_molecule_eV": {"covered": {"rev-vdW-DF2": 0.16, "r²SCAN+rVV10": 0.09, "optB88-vdW": 0.17, "RPBE": 0.74, "range": "0.65 eV, 224% of their mean size (0.08 eV without RPBE)", "signs": "agree"}, "clean": {"rev-vdW-DF2": 0.2, "r²SCAN+rVV10": 0.12, "optB88-vdW": 0.23, "RPBE": 0.72}}, "top_above_the_products_eV": {"covered": {"rev-vdW-DF2": 1.15, "r²SCAN+rVV10": 1.3, "optB88-vdW": 1.16, "RPBE": 1.01, "range": "0.29 eV, 25% of their mean size (0.15 eV without RPBE)"}, "clean": {"rev-vdW-DF2": 1.34, "r²SCAN+rVV10": 1.49, "optB88-vdW": 1.33, "RPBE": 1.17}}, "reaction_energy_eV": {"covered": {"rev-vdW-DF2": -0.54, "r²SCAN+rVV10": -0.67, "optB88-vdW": -0.51, "RPBE": -0.27, "range": "0.40 eV, 80% of their mean size (0.16 eV without RPBE)", "signs": "agree"}, "clean": {"rev-vdW-DF2": -0.53, "r²SCAN+rVV10": -0.62, "optB88-vdW": -0.49, "RPBE": -0.28}}, "rise_of_the_top_from_the_clean_face_eV": {"rev-vdW-DF2": -0.04, "r²SCAN+rVV10": -0.03, "optB88-vdW": -0.06, "RPBE": 0.03, "range": "0.09 eV, of values near zero (0.03 eV without RPBE)", "signs": "too near zero to tell"}, "rates": {"about": "By transition-state theory, at kT/h over the highest in free energy of the top and the two sides, with no tunnelling, diffusion or count of equivalent paths. Where two fragments meet, a constant is per site, and is to be multiplied by both coverages. The adsorbate's atoms vibrate harmonically on a rigid slab, with imaginary modes and those under 50 cm⁻¹ raised to that, which understates the entropy of what is loosely bound. They leave out the layer's own vibrations and the entropy of its arrangements.", "°C": [200, 300, 400], "forward": {"rev-vdW-DF2_zero_point_change_to_the_top_eV": -0.19, "rev-vdW-DF2_prefactor_over_the_top_at_300_°C_per_s": "1.8e+12", "log10_rate_constant_per_s": {"rev-vdW-DF2": [7.7, 8.6, 9.1], "r²SCAN+rVV10": [7.5, 8.4, 9.0], "optB88-vdW": [7.4, 8.2, 8.9], "RPBE": [6.4, 7.4, 8.2], "range": [1.3, 1.2, 0.9], "range_without_RPBE": [0.3, 0.4, 0.2]}}, "backward": {"rev-vdW-DF2_zero_point_change_to_the_top_eV": -0.06, "rev-vdW-DF2_prefactor_over_the_top_at_300_°C_per_s": "1.1e+13", "log10_rate_constant_per_s": {"rev-vdW-DF2": [1.3, 3.4, 4.9], "r²SCAN+rVV10": [-0.2, 2.1, 3.8], "optB88-vdW": [1.2, 3.3, 4.8], "RPBE": [2.8, 4.6, 5.9], "range": [3.0, 2.5, 2.1], "range_without_RPBE": [1.5, 1.3, 1.1]}}, "from_the_gas": {"about": "Of an ideal gas that is trapped at every collision, and then either leaves or takes this step, on 15 sites a nm². It assumes a free way to where the path begins, which may be a ready hole in the layer, so the real chance may be orders of magnitude lower.", "collisions_per_site_and_s_at_10_Pa": [19000.0, 17000.0, 16000.0], "log10_chance_per_collision_if_the_way_in_is_free": {"rev-vdW-DF2": [-3.2, -3.1, -3.0], "r²SCAN+rVV10": [-2.5, -2.5, -2.4], "optB88-vdW": [-3.3, -3.2, -3.0], "RPBE": [-9.5, -8.2, -7.3], "range": [7.0, 5.7, 4.9], "range_without_RPBE": [0.8, 0.7, 0.6]}}}, "in_rev-vdW-DF2": {"apart": {"H2O*": "O to 1 Ru", "H*": "H to 3 Ru", "OH*": "O to 3 Ru"}, "along_the_path": {"before": {"eV_against_the_top_on_the_structures_mesh": -0.59, "parting_O1–H2_Å": 0.99, "bonded": "no bond to the slab"}, "top": {"eV_against_the_top_on_the_structures_mesh": 0.0, "parting_O1–H2_Å": 1.42, "bonded": "O to 1 Ru; H to 1 Ru"}, "after": {"eV_against_the_top_on_the_structures_mesh": -0.99, "parting_O1–H2_Å": 2.93, "bonded": "O to 2 Ru; H to 3 Ru"}}, "at_the_top": {"bonds_to_the_slab_Å": {"O1–Ru(s)": [2.17], "H2–Ru(s)": [2.0]}, "own_bonds_Å": {"O1–H3": 0.98}, "bader_charge_e": -0.4, "bader_charges_e": {"O1": -1.02, "H2": 0.1, "H3": 0.52}, "work_function_eV": {"the_layer_alone": 3.98, "with_it": 4.08}, "wavenumbers_cm-1": "1133i 163 174 339 368 654 824 860 3569", "to_the_nearest_spectators_Å": ["H2–H(l) 2.23", "O1–H(l) 2.27"], "structure_Å": "O1 0.00 0.00 2.09; H2 1.04 0.46 1.24; H3 -0.43 0.85 2.31; Ru(s) -0.35 -0.31 -0.03; Ru(s) 2.39 -0.33 -0.01; H(l) 2.91 -0.45 2.05; H(l) 0.94 -1.99 2.64"}}, "doubts": ["The barrier to getting through the layer from the gas has no estimate here, and may be what limits this step."], "run_times": ["a search for a fragment's layers with the learned potential PET-MAD (124 atoms): 1,649 s on 16 vCPUs (AMD EPYC).", "anneals by molecular dynamics, and relaxations with a learned potential, and not DFT (84 atoms): 85 s on one shared H100.", "relaxations with a learned potential, and not DFT (84 atoms): 1 s on one shared H100.", "rev-vdW-DF2 relaxation of a slab in our DFT code, 4 runs (84 atoms): 66 to 121 s each on 16 vCPUs (AMD EPYC).", "rev-vdW-DF2 single point on a slab in our DFT code, with a search for lower electronic states, 4 runs (84 to 87 atoms): 41 to 842 s each on 16 vCPUs (AMD EPYC, Intel Xeon).", "a search for a fragment's poses with the learned potential PET-MAD (67 atoms): 61 s on 16 vCPUs (AMD EPYC).", "a search for a step's saddles with the learned potential PET-MAD, 2 runs (67 to 87 atoms): 296 to 870 s each on 16 vCPUs (AMD EPYC, Intel Xeon).", "a search for a fragment's poses among spectators with the learned potential PET-MAD (87 atoms): 396 s on 16 vCPUs (Intel Xeon).", "rev-vdW-DF2 search for a saddle and its ends in our DFT code, with the learned potential PET-MAD choosing the steps (87 atoms): 738 s on 16 vCPUs (AMD EPYC).", "r²SCAN+rVV10 single point on a slab in our DFT code, with a search for lower electronic states, 2 runs (84 to 87 atoms): 180 to 284 s each on 16 vCPUs (AMD EPYC, Intel Xeon).", "optB88-vdW single point on a slab in our DFT code, with a search for lower electronic states, 2 runs (84 to 87 atoms): 61 to 76 s each on 16 vCPUs (AMD EPYC, Intel Xeon).", "RPBE single point on a slab in our DFT code, with a search for lower electronic states, 2 runs (84 to 87 atoms): 71 to 84 s each on 16 vCPUs (Intel Xeon).", "rev-vdW-DF2 force constants of an adsorbate by finite differences in our DFT code (87 atoms): 192 s on 16 vCPUs (AMD EPYC)."]}